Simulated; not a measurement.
{"formula": "Li3BO3", "space_group": "P2_1/c", "property": "the electronic and static permittivities, Born charges and optical vibrations at Γ", "method": {"name": "the dielectric response, starting from the crystal as relaxed in RPBE", "program": "our DFT code", "run_in": "RPBE", "as_run": ["Our DFT code calculated the response to a field and the vibrations at Γ by perturbation theory in RPBE, for the relaxed crystal."], "by_quantity": ["birefringence: RPBE, of the electrons alone, at long wavelengths; in size", "refractive index: RPBE, of the electrons alone, at long wavelengths"], "in_general": "Perturbation theory gives the electronic permittivity and, except in most magnets, the Born charges. Where it can't take the ground state's functional, another stands in. Harmonic vibrations give the ions' part. Against measurements, r²SCAN's electronic permittivity was typically 5% off (HSE06's 2%), at worst 31% high or 66% low, and the top frequency 3%. Across 120 crystals, r²SCAN's static permittivity was typically 4% off below 20, and 21% above. Our DFT code gives the electrons' response and force constants. A repeat uses VASP. Our own scripts take slopes where runs give only forces or Berry phases, impose symmetry and sum rules, find the modes, and apply Gonze and Lee's formulas."}, "notes": ["Our DFT code calculated the response to a field and the vibrations at Γ by perturbation theory in RPBE, for the relaxed crystal."], "structure": {"cell": {"a": 3.375, "b": 9.315, "c": 8.5, "beta": 101.88}, "sites": [["Li", "4e", 0.0099, 0.2295, 0.4811], ["Li", "4e", 0.2254, 0.0222, 0.8867], ["Li", "4e", 0.4056, 0.5739, 0.8665], ["B", "4e", 0.3007, 0.1862, 0.2445], ["O", "4e", 0.1459, 0.1733, 0.7191], ["O", "4e", 0.2676, 0.0936, 0.1125], ["O", "4e", 0.4672, 0.1379, 0.399]], "relaxed_in": "RPBE", "starting_structure": "a measured one from the Crystallography Open Database"}, "values": {"electronic_permittivity": 2.58, "static_permittivity": 7.8, "refractive_index": 1.606, "birefringence": 0.083, "lowest_optical_vibration_at_Γ_in_cm⁻¹": 118, "highest_vibration_at_Γ_without_the_longitudinal_shift_in_cm⁻¹": 1313, "highest_vibration_at_Γ_with_the_longitudinal_shift_in_cm⁻¹": 1329}, "notes_on_the_results": {"notes": ["Electronic permittivity ε∞, with the ions held: 2.60 along b, and from 2.44 to 2.70 in the plane of a and c, with a mean of 2.58. Well below the gap and above the vibrations, the mean gives a refractive index of 1.606, and the birefringence is 0.083.", "Born charges in e, as means over directions, with their range over an element's sites: Li +1.00 to +1.07, B +1.81, O −1.64 to −1.62.", "Static permittivity, with the ions free and the cell held: 7.03 along b, and from 6.09 to 10.4 in the plane of a and c, with a mean of 7.83. Of the 5.25 that the ions add to the mean, 0.68 comes from the vibration at 419 cm⁻¹ (kinetic energy 85% Li and 15% O), 0.60 from that at 348 cm⁻¹ (82% Li and 15% O) and 0.57 from that at 183 cm⁻¹ (64% O and 36% Li). The lowest vibration that adds 0.1 or more is at 173 cm⁻¹ (69% O and 31% Li), and adds 0.38. The polar vibrations' mean frequency, weighted by what each adds and taken over inverse squares, is 284 cm⁻¹. That leaves out those under 173 cm⁻¹, which together add only 0.09.", "Optical vibrations at Γ, without the longitudinal shift, run from 118 to 1313 cm⁻¹, and number 81. The lowest one's kinetic energy is 67% O and 30% Li, and the highest one's 71% B and 28% O. With the field that a long polar wave brings, the highest frequency in any direction is 1329 cm⁻¹."]}, "run_times": {"this_calculation": ["Our DFT code, RPBE DFPT Γ-point phonons, permittivity and Born charges with their ground state (28 atoms, 48 k-points, 48-point k-mesh for the density and further k-points of its own for the field's response): 65 s on 16 vCPUs (Intel Xeon)."]}}